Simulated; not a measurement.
{"layers_of": "Pt", "formula": "Pt", "series": "Only the coverage changes.", "face": "PtSi(011)", "about": "Part of a network of reactions for the thermal atomic layer deposition of PtSi on itself. The slab was cut from the crystal at rev-vdW-DF2's lattice (a = 5.657, b = 3.626, c = 5.967 Å), and is 8.2 Å thick, with its lowest 50% of atoms held and Si outermost. In rev-vdW-DF2 it had the lowest surface energy of 37 endings of 9 low-index faces that aren't polar, each in its smallest cell, at chemical potentials midway between those of the film's equilibria with its two neighbouring solids. In rev-vdW-DF2's tests of this slab with Cl, CO and an adatom, a finer k-mesh than the energies' moved an energy of adsorption by up to 0.02 eV (1.4%), and more held layers by 0.11 eV (9.7%), where the percentages are of those energies' mean size.", "method": "Plane-wave PAW DFT in our DFT code. rev-vdW-DF2 made the structures and vibrations, from starts that learned potentials proposed, and r²SCAN+rVV10, optB88-vdW and RPBE are single points on those structures. optB88-vdW is close kin to rev-vdW-DF2, so their agreement shows little. RPBE has no dispersion, so it binds large fragments too weakly, to the slab and to each other. A star marks what is adsorbed. Energies are electronic, with no zero-point energy unless they say so. PET-MAD ran with D3 dispersion. The slab is Pt48Si48, with its lowest 48 atoms held, in a cell of 1.58 nm² by 25 Å, with a dipole correction. Its k-mesh is 2×2 shifted for structures and 2×2 shifted for energies, which are extrapolated from a Gaussian smearing of 0.2 eV. Each energy had a search for lower electronic states. rev-vdW-DF2's also tested for a magnet, and the other methods have spin only where it found one. Each layer is the lowest that was found with every copy whole and touching the slab, and with no atom of the slab over about 1.8 Å from its site. It has to repeat with the cell, so an order that doesn't fit is missed. Copies may not come within bonding distance, of about 1.25 single bonds, except by metal, Si or B atoms, or as bare P. Nothing here tests a layer against breaking up, or against a compound of the film.", "known_errors": ["Against 9 binding energies of H, O and small molecules on Ru, Rh and Ir, derived from measurements, the mean absolute error was 0.33 eV (29% of the mean size) in rev-vdW-DF2, 0.49 (43%) in r²SCAN+rVV10, 0.33 (29%) in optB88-vdW and 0.29 (25%) in RPBE. In rev-vdW-DF2, all of them were too strong. RPBE's error is mostly that of NH₃ and two alkanes, which it binds too weakly or not at all. In rev-vdW-DF2, 7 differences between them of over 0.2 eV (0.61 on average) were 25% off, and 100% had the right sign. So rev-vdW-DF2 missed our pass mark (0.2 eV and 25%, with differences under 50% off and 85% right in sign). Trends between faces are barely tested. No measured case had a halogen, a precursor or a large ligand, or was on Mo or a compound.", "Against the 7 densest layers seen in vacuum on Ru and Rh, the mean absolute error was 0.10 of a layer (17% of the mean size) in rev-vdW-DF2, 0.14 (23%) in r²SCAN+rVV10, 0.10 (17%) in optB88-vdW and 0.08 (14%) in RPBE. Ours end where one more molecule binds by under 30 kT, partly at assumed temperatures, and Cl's and Br's were 56% and 31% too dense in rev-vdW-DF2, though slow sticking may limit the measured ones. Against 2 measured falls of binding with coverage on Ru, the mean absolute error was 0.18 eV (41% of the mean size) in rev-vdW-DF2, 0.15 (34%) in r²SCAN+rVV10, 0.18 (40%) in optB88-vdW and 0.07 (16%) in RPBE. So rev-vdW-DF2 met our pass mark (20% in the layers, and 0.2 eV and 50% in the falls). No measured case was of a large ligand, or on Mo or a compound.", "For 42 random fragments and faces, a search twice as long from another seed differed by 0.010 eV a copy on average over 216 counts (4% of their mean change with coverage), and 0.24 at worst, where no atom of the slab had moved by over 0.8 Å. Where one had, it was 0.037 eV a copy on average over 69 counts (11% of their mean change with coverage), and 0.23 at worst.", "In 54 random cases with no spin in the narrower cells, VASP's r²SCAN+rVV10 gave the changes in a copy's mean energy with coverage within 0.011 eV of this program's on average (2.4% of their mean size), and 0.05 eV at worst."], "search": "At each count the learned potential PET-MAD began 64 to 112 relaxations, of ordered and random arrangements and of changes to the lowest. Another learned potential also ranked the lowest, with short anneals. DFT relaxed up to 5 of each count, and a lower one may exist.", "reaction": "Pt(solid) → Pt*", "how_to_read": "A further copy's energy is the mean for those added since the row before. Structures have z from the clean slab's highest atom. Only the last listed copy vibrates, with everything else still, and it needn't be a typical one.", "clean_face_in_rev-vdW-DF2": {"sides_Å": [[13.3, 0.0], [-5.96, 11.88]], "repeats_of_its_smallest_cell": 4, "work_function_eV": 5.07, "highest_atoms_Å": "Si 3.23 7.17 -1.88; Si -1.58 10.14 -1.88; Si 8.04 4.20 -1.88; Si -0.44 1.22 -1.88; Si 4.39 10.55 -1.88; Si 5.53 1.64 -1.88; Si 9.20 7.59 -1.88; Si 0.72 4.61 -1.88; Pt 5.21 8.37 -1.12; Pt 0.40 11.34 -1.12; Pt 10.02 5.40 -1.12; Pt 1.54 2.43 -1.12; Pt 10.53 0.98 -1.12; Pt 5.72 3.95 -1.12; Pt -3.91 9.89 -1.12; Pt 0.90 6.92 -1.12; Pt 7.83 1.90 -0.97; Pt 3.02 4.87 -0.96; Pt 6.69 10.82 -0.96; Pt -1.80 7.84 -0.97; Pt 2.43 9.34 -0.97; Pt 3.58 0.42 -0.97; Pt 7.24 6.37 -0.97; Pt -1.24 3.40 -0.97; Si 0.15 9.08 0.00; Si 1.30 0.17 0.00; Si 4.96 6.11 0.00; Si 9.77 3.14 0.00; Si 2.66 11.63 0.00; Si 3.81 2.72 0.00; Si 7.48 8.66 0.00; Si -1.00 5.69 -0.01"}, "layers": [{"copies": 1, "per_nm²": 0.6, "each_further_copy_eV": {"rev-vdW-DF2": 0.51, "r²SCAN+rVV10": 0.51, "optB88-vdW": 0.49, "RPBE": 0.42, "range": "0.09 eV, 19% of their mean size (0.02 eV without RPBE)", "signs": "agree"}, "in_rev-vdW-DF2": {"copies_by_their_bonds": {"Pt to 4 Pt and 2 Si": 1}, "bonds_to_the_slab_Å": {"Pt–Pt": "2.77 to 3.00", "Pt–Si": "2.25 to 2.39"}, "mean_bader_charge_e": -0.84, "work_function_eV": 5.04, "largest_move_of_a_slab_atom_Å": 0.42, "the_last_copy's_wavenumbers_cm-1": "70 110 137", "structure_Å": "Pt 3.39 7.21 0.48"}}, {"copies": 4, "per_nm²": 2.5, "each_further_copy_eV": {"rev-vdW-DF2": 0.13, "r²SCAN+rVV10": 0.14, "optB88-vdW": 0.1, "RPBE": -0.04, "range": "0.18 eV, 176% of their mean size (0.04 eV without RPBE)", "signs": "differ, but only by RPBE's"}, "in_rev-vdW-DF2": {"copies_by_their_bonds": {"Pt to 1 Pt and 2 Si": 2, "Pt to 3 Pt and 2 Si": 2}, "bonds_to_the_slab_Å": {"Pt–Pt": "2.76 to 3.06", "Pt–Si": "2.32 to 2.45"}, "to_the_nearest_other_copy_Å": "2.78 to 2.81", "contacts_of_bonding_length_between_copies": {"Pt–Pt": 4}, "mean_bader_charge_e": -0.69, "work_function_eV": 5.1, "largest_move_of_a_slab_atom_Å": 0.52, "the_last_copy_is_bonded": "Pt to 1 Pt and 2 Si", "the_last_copy's_wavenumbers_cm-1": "75 107 119", "structure_Å": "Pt -1.45 7.57 1.53; Pt -1.52 10.21 0.55; Pt 9.21 7.49 0.57; Pt 9.10 10.15 1.37"}}, {"copies": 8, "per_nm²": 5.1, "in_rev-vdW-DF2": {"copies_by_their_bonds": {"Pt to 1 Pt and 2 Si": 3, "Pt to 2 Pt and 2 Si": 3, "Pt to 4 Pt and 2 Si": 1, "Pt to 2 Si": 1}, "bonds_to_the_slab_Å": {"Pt–Pt": "2.73 to 3.05", "Pt–Si": "2.31 to 2.58"}, "to_the_nearest_other_copy_Å": "2.67 to 2.81", "contacts_of_bonding_length_between_copies": {"Pt–Pt": 11}, "mean_bader_charge_e": -0.59, "work_function_eV": 5.22, "largest_move_of_a_slab_atom_Å": 0.84, "the_last_copy_is_bonded": "Pt to 1 Pt and 2 Si", "the_last_copy's_wavenumbers_cm-1": "81 109 111", "structure_Å": "Pt -1.65 7.55 1.64; Pt -1.60 10.16 0.75; Pt 8.20 4.37 0.59; Pt -4.25 7.19 0.78; Pt 3.09 0.67 1.50; Pt 6.94 -1.23 1.23; Pt 10.62 5.05 1.64; Pt 1.75 -1.89 1.39"}}, {"copies": 12, "per_nm²": 7.6, "in_rev-vdW-DF2": {"copies_by_their_bonds": {"Pt to 1 Pt and 2 Si": 5, "Pt to 3 Pt and 2 Si": 3, "Pt to 2 Pt and 2 Si": 2, "Pt to 3 Pt and 1 Si": 1, "Pt to 3 Pt and 3 Si": 1}, "bonds_to_the_slab_Å": {"Pt–Pt": "2.67 to 3.01", "Pt–Si": "2.28 to 2.80"}, "to_the_nearest_other_copy_Å": "2.64 to 2.95", "contacts_of_bonding_length_between_copies": {"Pt–Pt": 18}, "mean_bader_charge_e": -0.57, "work_function_eV": 5.38, "largest_move_of_a_slab_atom_Å": 1.56, "the_last_copy_is_bonded": "Pt to 3 Pt and 3 Si", "the_last_copy's_wavenumbers_cm-1": "70 105 141", "structure_Å": "Pt 2.79 7.05 0.87; Pt 1.94 1.56 1.12; Pt 0.72 5.09 0.59; Pt 0.05 7.81 1.13; Pt 5.18 8.35 1.39; Pt 2.30 9.57 1.75; Pt -1.62 3.78 1.60; Pt -0.66 1.21 0.82; Pt 10.01 1.49 1.58; Pt 4.46 10.84 0.62; Pt 7.11 10.48 1.66; Pt -2.06 9.85 0.81"}}, {"copies": 16, "per_nm²": 10.1, "in_rev-vdW-DF2": {"copies_by_their_bonds": {"Pt to 2 Pt and 2 Si": 5, "Pt to 1 Pt and 2 Si": 4, "Pt to 3 Pt and 2 Si": 3, "Pt to 2 Si": 3, "Pt to 2 Pt and 1 Si": 1}, "bonds_to_the_slab_Å": {"Pt–Pt": "2.69 to 3.01", "Pt–Si": "2.26 to 2.69"}, "to_the_nearest_other_copy_Å": "2.63 to 2.96", "contacts_of_bonding_length_between_copies": {"Pt–Pt": 24}, "mean_bader_charge_e": -0.64, "work_function_eV": 5.36, "largest_move_of_a_slab_atom_Å": 1.63, "the_last_copy_is_bonded": "Pt to 1 Pt and 2 Si", "the_last_copy's_wavenumbers_cm-1": "78 110 139", "structure_Å": "Pt 8.49 4.46 0.70; Pt -1.26 10.42 0.69; Pt 3.60 7.48 0.66; Pt 0.00 1.64 0.78; Pt 5.91 9.13 1.31; Pt 2.27 3.29 1.34; Pt 1.02 12.05 1.26; Pt 10.68 6.34 1.40; Pt -0.62 8.28 2.08; Pt 8.12 11.35 2.15; Pt 4.26 5.32 2.04; Pt 5.42 11.87 1.48; Pt 8.21 7.32 1.41; Pt 4.60 1.32 1.45; Pt 3.31 10.14 1.46; Pt -0.24 4.34 1.45"}}, {"copies": 20, "per_nm²": 12.7, "in_rev-vdW-DF2": {"copies_by_their_bonds": {"Pt to 1 Pt and 2 Si": 8, "Pt to 2 Pt and 2 Si": 4, "Pt to 1 Pt and 1 Si": 4, "Pt to 3 Pt and 2 Si": 4}, "bonds_to_the_slab_Å": {"Pt–Pt": "2.79 to 3.05", "Pt–Si": "2.30 to 2.58"}, "to_the_nearest_other_copy_Å": "2.67 to 2.78", "contacts_of_bonding_length_between_copies": {"Pt–Pt": 40}, "mean_bader_charge_e": -0.56, "work_function_eV": 5.6, "largest_move_of_a_slab_atom_Å": 1.64, "the_last_copy_is_bonded": "Pt to 1 Pt and 2 Si", "the_last_copy's_wavenumbers_cm-1": "95 120 133", "structure_Å": "Pt 8.13 10.65 1.52; Pt 2.33 2.90 1.35; Pt 9.27 1.74 1.52; Pt 4.53 0.75 1.79; Pt 6.00 8.85 1.35; Pt 1.72 5.64 1.51; Pt -2.48 5.87 1.35; Pt -3.09 8.61 1.51; Pt 3.38 9.66 1.79; Pt 4.46 4.71 1.52; Pt 8.54 4.26 0.72; Pt -1.08 10.21 0.72; Pt 3.73 7.23 0.72; Pt 6.53 2.67 1.51; Pt 1.19 11.82 1.35; Pt 8.20 6.69 1.79; Pt -0.36 7.68 1.52; Pt 5.39 11.58 1.51; Pt 0.06 1.29 0.72; Pt -0.28 3.72 1.79"}}, {"copies": 21, "per_nm²": 13.3, "in_rev-vdW-DF2": {"copies_by_their_bonds": {"Pt to 1 Si": 5, "Pt to 1 Pt and 2 Si": 5, "Pt to 3 Pt and 2 Si": 5, "Pt to 2 Pt and 2 Si": 2, "Pt to 3 Pt and 3 Si": 1, "Pt to 2 Si": 1, "Pt to 2 Pt and 1 Si": 1, "Pt to 1 Pt and 1 Si": 1}, "bonds_to_the_slab_Å": {"Pt–Pt": "2.72 to 3.10", "Pt–Si": "2.28 to 2.99"}, "to_the_nearest_other_copy_Å": "2.64 to 2.75", "contacts_of_bonding_length_between_copies": {"Pt–Pt": 41}, "mean_bader_charge_e": -0.49, "work_function_eV": 5.35, "largest_move_of_a_slab_atom_Å": 1.52, "the_last_copy_is_bonded": "Pt to 1 Si", "the_last_copy's_wavenumbers_cm-1": "94 118 148", "structure_Å": "Pt 9.39 3.85 3.49; Pt 8.37 4.27 0.58; Pt -1.52 4.26 2.31; Pt 7.22 7.05 1.98; Pt 5.55 3.55 1.81; Pt 9.28 8.29 0.70; Pt 4.87 6.06 2.81; Pt 4.18 11.07 0.72; Pt -1.55 1.40 1.18; Pt 4.74 -1.54 0.62; Pt 7.88 2.09 2.18; Pt 6.84 10.93 1.79; Pt 0.51 5.04 0.65; Pt 5.04 8.76 1.82; Pt 2.19 -0.95 1.24; Pt 9.72 6.07 2.08; Pt 3.14 1.54 1.94; Pt 3.65 6.86 0.51; Pt 5.76 0.92 1.06; Pt 2.93 4.41 1.84; Pt 0.77 2.87 2.13"}}, {"copies": 24, "per_nm²": 15.2, "in_rev-vdW-DF2": {"copies_by_their_bonds": {"Pt to 1 Si": 5, "Pt to 3 Pt and 2 Si": 4, "Pt to 2 Pt and 2 Si": 4, "Pt to 2 Si": 4, "Pt to 1 Pt and 2 Si": 4, "Pt to 1 Pt and 1 Si": 2, "Pt to 2 Pt and 1 Si": 1}, "bonds_to_the_slab_Å": {"Pt–Pt": "2.74 to 3.06", "Pt–Si": "2.30 to 2.87"}, "to_the_nearest_other_copy_Å": "2.59 to 2.74", "contacts_of_bonding_length_between_copies": {"Pt–Pt": 54}, "mean_bader_charge_e": -0.47, "work_function_eV": 5.16, "largest_move_of_a_slab_atom_Å": 1.63, "the_last_copy_is_bonded": "Pt to 1 Si", "the_last_copy's_wavenumbers_cm-1": "107 110 128", "structure_Å": "Pt 8.42 4.54 0.80; Pt -1.32 10.35 0.69; Pt 3.72 7.47 0.73; Pt 0.09 1.53 0.74; Pt 5.91 9.14 1.45; Pt 2.54 3.14 1.32; Pt 7.01 -0.05 1.27; Pt -2.67 6.47 1.35; Pt -0.71 8.20 2.20; Pt 9.65 2.46 2.12; Pt -5.20 11.27 2.18; Pt 4.47 5.30 2.16; Pt 5.43 11.90 1.50; Pt 1.84 5.78 1.60; Pt 6.96 2.57 1.90; Pt -3.25 9.20 2.09; Pt 8.08 7.24 1.57; Pt 4.55 1.10 1.54; Pt 3.38 10.18 1.60; Pt -0.10 4.05 1.64; Pt 11.12 4.44 3.13; Pt 7.75 9.04 3.49; Pt 4.81 3.03 3.36; Pt 1.92 8.17 2.64"}}, {"copies": 25, "per_nm²": 15.8, "in_rev-vdW-DF2": {"copies_by_their_bonds": {"Pt to 1 Si": 7, "Pt to 1 Pt and 2 Si": 5, "Pt to 3 Pt and 2 Si": 4, "Pt to 2 Pt and 2 Si": 4, "Pt to 2 Si": 3, "Pt to 1 Pt and 1 Si": 2}, "bonds_to_the_slab_Å": {"Pt–Pt": "2.74 to 3.10", "Pt–Si": "2.29 to 2.90"}, "to_the_nearest_other_copy_Å": "2.61 to 2.75", "contacts_of_bonding_length_between_copies": {"Pt–Pt": 57}, "mean_bader_charge_e": -0.45, "work_function_eV": 5.18, "largest_move_of_a_slab_atom_Å": 1.59, "the_last_copy_is_bonded": "Pt to 1 Si", "the_last_copy's_wavenumbers_cm-1": "77 111 120", "structure_Å": "Pt 8.36 4.52 0.74; Pt -1.27 10.45 0.75; Pt 3.70 7.43 0.77; Pt 0.13 1.41 0.69; Pt 5.92 9.10 1.48; Pt 2.41 2.94 1.32; Pt 1.15 12.14 1.45; Pt -2.61 6.31 1.23; Pt -0.77 8.23 2.05; Pt 9.22 2.43 2.21; Pt -5.20 11.19 2.23; Pt 4.69 5.28 2.18; Pt 5.48 11.82 1.55; Pt 1.96 5.60 1.66; Pt 6.54 3.12 2.01; Pt -3.25 9.23 2.06; Pt 8.15 7.21 1.51; Pt 4.59 1.21 1.47; Pt 3.35 10.16 1.66; Pt -0.11 3.90 1.68; Pt 11.03 4.24 3.13; Pt 7.79 8.93 3.50; Pt 4.21 3.00 3.40; Pt 1.80 8.09 2.59; Pt -0.18 6.02 3.32"}}, {"copies": 28, "per_nm²": 17.7, "in_rev-vdW-DF2": {"copies_by_their_bonds": {"Pt to 1 Si": 14, "Pt to 1 Pt and 2 Si": 4, "Pt to 2 Pt and 1 Si": 4, "Pt to 1 Pt and 1 Si": 4, "Pt to 3 Pt and 2 Si": 2}, "bonds_to_the_slab_Å": {"Pt–Pt": "2.75 to 3.01", "Pt–Si": "2.35 to 2.97"}, "to_the_nearest_other_copy_Å": "2.57 to 2.73", "contacts_of_bonding_length_between_copies": {"Pt–Pt": 84}, "mean_bader_charge_e": -0.28, "work_function_eV": 5.58, "largest_move_of_a_slab_atom_Å": 0.97, "the_last_copy_is_bonded": "Pt to 1 Si", "the_last_copy's_wavenumbers_cm-1": "98 115 144", "structure_Å": "Pt 8.09 6.08 1.97; Pt 5.90 9.24 1.17; Pt -3.18 7.79 1.66; Pt 10.52 5.15 1.78; Pt -1.07 9.37 2.05; Pt 5.23 11.83 1.25; Pt 6.20 4.34 2.54; Pt 2.04 1.08 2.70; Pt 3.74 7.44 0.73; Pt 3.38 10.04 1.68; Pt -0.72 6.76 2.23; Pt 8.56 3.43 2.05; Pt 4.42 0.13 1.97; Pt 0.07 1.50 0.73; Pt 3.73 5.23 2.46; Pt 8.91 0.81 2.23; Pt 11.00 2.45 1.89; Pt 1.38 8.39 1.89; Pt -0.29 4.10 1.68; Pt 0.89 11.09 1.78; Pt 1.56 5.89 1.26; Pt 6.45 1.85 1.65; Pt 2.23 3.29 1.17; Pt 4.18 2.65 2.90; Pt 7.84 8.60 2.90; Pt -5.90 11.17 2.46; Pt -3.43 10.29 2.54; Pt 5.70 7.02 2.70"}}], "denser_layers": "With 29 copies PET-MAD's relaxations left no such layer: a copy rose out of contact with the slab (16 starts); one of the slab's atoms left its site (16 starts). DFT didn't try that count. So the last row is where the search ended, and a real layer may saturate before or after it.", "lower_structures": ["In rev-vdW-DF2, with 8 in the cell, a start in which one of the slab's atoms left its site ended 0.58 eV a cell lower, so that layer is at best metastable.", "In rev-vdW-DF2, with 20 in the cell, a start in which one of the slab's atoms left its site ended 0.66 eV a cell lower, so that layer is at best metastable.", "In rev-vdW-DF2, with 21 in the cell, a start in which one of the slab's atoms left its site ended 3.60 eV a cell lower, so that layer is at best metastable.", "In rev-vdW-DF2, with 24 in the cell, a start in which one of the slab's atoms left its site ended 1.61 eV a cell lower, so that layer is at best metastable.", "In rev-vdW-DF2, with 25 in the cell, a start in which one of the slab's atoms left its site ended 1.90 eV a cell lower, so that layer is at best metastable."], "whether_the_methods_agree_on_further_copies": {"margin_eV": 0.05, "on_each_member's_sign": {"agree": 1, "disagree": 0, "too_close_to_tell": 1}, "on_each_pair's_order": {"agree": 1, "disagree": 0}}, "doubts": ["Some of these results are doubtful; see the notes after them."], "notes_on_the_results": {"doubts": ["With 8, 12, 16, 20, 21, 24, 25, 28 in the cell, atoms of the slab move by up to 1.6 Å, which the listed structures don't show. So those energies include a lifting of atoms or a rebuilding of the face, which wasn't searched for itself. They can lie several eV a cell above the lowest, so no further copy's energy is listed between such a row and the next."]}, "run_times": ["a search for a fragment's layers with the learned potential PET-MAD (128 atoms): 9,086 s on 16 vCPUs (AMD EPYC).", "anneals by molecular dynamics, and relaxations with a learned potential, and not DFT, 10 runs (97 to 124 atoms): 102 to 121 s each on one shared H100.", "relaxations with a learned potential, and not DFT, 10 runs (97 to 124 atoms): 1 to 4 s each on one shared H100.", "rev-vdW-DF2 relaxation of a slab in our DFT code, 39 runs (96 to 124 atoms): 43 to 842 s each on 16 vCPUs (AMD EPYC, Intel Xeon).", "rev-vdW-DF2 single point on a slab in our DFT code, with a search for lower electronic states, 12 runs (96 to 124 atoms): 25 to 670 s each on 16 vCPUs (AMD EPYC).", "r²SCAN+rVV10 single point on a slab in our DFT code, with a search for lower electronic states, 11 runs (96 to 124 atoms): 137 to 331 s each on 16 vCPUs (AMD EPYC).", "optB88-vdW single point on a slab in our DFT code, with a search for lower electronic states, 11 runs (96 to 124 atoms): 42 to 104 s each on 16 vCPUs (AMD EPYC).", "RPBE single point on a slab in our DFT code, with a search for lower electronic states, 11 runs (96 to 124 atoms): 25 to 73 s each on 16 vCPUs (AMD EPYC).", "rev-vdW-DF2 force constants of an adsorbate by finite differences in our DFT code, 10 runs (97 to 124 atoms): 192 to 290 s each on 16 vCPUs (AMD EPYC)."]}